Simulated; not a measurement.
{"formula": "Ni3CuAl2", "space_group": "Cmmm", "property": "orbital make-up of the electronic states", "method": {"name": "r²SCAN, with Löwdin's projections of the states", "program": "our DFT code", "known_error": "In our tests on 61 crystals, our DFT code and VASP agreed within 0.05 eV on a centre and 1 point on a share nine times in ten, but another choice of orbitals often changes a share by 10 to 60% of itself, and typically moves a centre by 0.1 eV, or by 0.3 for an early metal's d and 0.7 for a metal's p."}, "notes": ["Our DFT code projects the states on free atoms' orbitals, made orthogonal by Löwdin's method, and our own script averages over energy, so counts and shares are approximate.", "A shell's centre is the mean energy of the middle 80% of its filled states, over all its element's atoms, and its marks are the means around their 10% and 90% points. Its count includes its share of the bonds, so a formally empty shell has one too.", "Energies are from the Fermi level, and states are counted down to −12 eV, or −17 for Al 3p. A shell may have gaps between its marks, so its centre is a mean and needn't be a level. Weight in a distant band can pull a mark far out, and the centre too.", "Densities of states are of both spins, and are converged to about 5%, except beside narrow peaks and in dips. Those at the Fermi level are averaged over about 0.1 eV, so beside a steep edge they take in its tail.", "The rest of the states lies in shells that aren't named, such as most elements' outer s, or in no orbital, as between the atoms. Most metals' empty p shells aren't projected on, so their neighbours' counts and shares take in part of that weight."], "caution": "The crystal's structure or ground state is in some doubt; see the notes after the results.", "structure": {"cell": {"a": 3.451, "b": 11.284, "c": 3.531}, "sites": [["Ni", "2a", 0, 0, 0], ["Ni", "4j", 0, 0.1664, 0.5], ["Cu", "2c", 0.5, 0, 0.5], ["Al", "4i", 0, 0.3404, 0]], "relaxed_in": "r²SCAN", "starting_structure": "a calculated one from the Alexandria database"}, "values": {"filled_shells": {"Ni 3d": {"electrons_per_atom": 8.9, "centre_eV": -1.98, "lower_mark_eV": -3.8, "upper_mark_eV": -0.8}, "Cu 3d": {"electrons_per_atom": 9.7, "centre_eV": -3.6, "lower_mark_eV": -4.8, "upper_mark_eV": -1.9}, "Al 3p": {"electrons_per_atom": 2.4, "centre_eV": -4.46, "lower_mark_eV": -8.0, "upper_mark_eV": -1.3}}, "states_at_the_fermi_level_per_eV_per_atom": 0.41, "mean_states_per_eV_per_atom_in_ranges_from_the_fermi_level": {"−1.5 to 0 eV": 1.31, "−0.3 to 0 eV": 0.42, "0 to 0.3 eV": 0.43, "0 to 1.5 eV": 0.34}, "shares_at_the_fermi_level_percent": {"Ni 3d": 57, "Al 3p": 21, "Cu 3d": 8, "the rest": 14}, "states_at_the_fermi_level_per_eV_per_atom_of_its_element": {"Ni 3d": 0.47, "Cu 3d": 0.19, "Al 3p": 0.26}}, "ground_state": {"method": "r²SCAN", "program": "our DFT code", "energy_above_hull_meV_per_atom": 62, "magnetic_order": "none"}, "notes_on_the_results": {"notes": ["Within 1.5 eV of the Fermi level the density of states, per eV and atom and averaged over about 0.1 eV, is highest (2.40) at −1.45 eV. It stays above half of that from −2.93 to −0.78 eV, which reaches beyond those 1.5 eV. Within 1.5 eV of the Fermi level it is lowest (0.28) at +0.95 eV.", "The remaining notes are on the crystal's structure and ground state.", "Another structure of this formula, one from Alexandria in space group P4/mmm, lies 29 meV per atom below the crystal."]}, "run_times": {"this_property": ["Our DFT code, r²SCAN single point with density of states (6 atoms, 1,210 k-points, 7,600-point k-mesh for the density of states): 14 s on 16 vCPUs (AMD EPYC)."]}}